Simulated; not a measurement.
{"what": "The passage of one Re atom through monolayer InSe with one Se vacancy in the upper face.", "series": ["Metals through monolayer InSe with one Se vacancy in the upper face (the metal changes)", "Re through openings in monolayer InSe (the opening changes)", "Re through sheets with one chalcogen vacancy in the upper face (the sheet changes)"], "method": "Plane-wave PAW DFT in our DFT code, with a smooth cutoff about 450 eV, Gaussian smearing of 0.01 eV, a dipole correction and a search for lower electronic states at each minimum and top. Structures, and every value that names no other method, are from r²SCAN+rVV10 on Γ alone, at its own lattice constant. The values of HSE06+rVV10, rev-vdW-DF2, RPBE are single points at those structures, and not their own minima or saddles. HSE06's rVV10 has our DFT code's own fitted damping. RPBE has no dispersion. Each value under energies includes the change that r²SCAN+rVV10 gave on a Γ-centred 3×3 k-mesh. The periodic cell is neutral, with one guest, and the sheet free-standing, with no substrate, metal film or field. Energies are static, with no zero-point or thermal terms, and with collinear spin and no spin–orbit coupling.", "search": "The learned potential PET-MAD-S 1.6 proposed the structures: it dropped the atom on up to ten spots of each face (or of one, where they're alike) and put it at 16 random places in the sheet, all within 2.9 Å of the defect's middle, and relaxed 6 ways through, of which 1 had its minima relaxed in DFT. The minima and tops given here were then relaxed in r²SCAN+rVV10, with every atom free and the cell fixed, the tops by a climbing elastic band. The atom was also dropped into the widest channel in r²SCAN+rVV10 itself. The path is the lowest over all those hops, which may be joined through copies by symmetry. Hops that looked far lower than the highest weren't climbed. No path was tried on which the atom stays behind in place of one of the sheet's, so a lower route may exist.", "lab_check": "The barriers are unchecked, as we found no measured one for a metal's passage through a known opening. Against related measurements, mostly on supported sheets or bulk crystals, r²SCAN+rVV10 missed two of our marks. Taking a top under the free atom's energy plus 0.3 eV as passable, it gave 4 of 5 reported outcomes (3 of them inferred with DFT's help), but not the only one that was blocked, Au at bilayer silica. For K on graphene it gave a binding 46% (0.46 eV) stronger, and a height just over 7% lower, than those on graphite, against marks of 25% and 7%. It met our marks on 6 bond lengths in graphene's holes (1.2% off on average; 4 are EXAFS fits of N-doped carbon powders) and on adatoms' sites and magnetism (5 of 6 right, but not Co's site).", "known_errors": "The search can miss a lower path or minimum. A second one, with other random starts and twice the effort, moved 5 of 58 random cases' barriers by over 0.1 eV: one down by 0.4 eV (53%), and four up by 8 to 14%. Another learned potential led DFT to a barrier over 0.1 eV lower in 2 of 27 (by 4 to 5%), and to such a deeper minimum in 1 of 28 (by 7% of its binding). Cells about twice as large moved 10 barriers by 0.05 eV on average (1.5% of their mean, but 45% of the smallest), and their binding energies by up to 7%, though the cases that depend most on the k-mesh weren't among them. In 4 cases VASP, on the same structures, differed by up to 0.02 eV in the barrier (at most 8%) and up to 0.13 eV in the binding energy (29% of that one).", "definitions": "A minimum counts if the guest has pulled none of the sheet's atoms from its place and lies within 3.7 Å of the defect's axis, or else only where no other was found. A landing is the lowest such one that an atom dropped from that side relaxed into, which can lie within the sheet, or at which the proposed paths stopped at over 3.2 Å from the middle on that side, if the way from there has the same top. A barrier is the path's top over that landing, so it leaves out the energy to get away again afterwards. The binding energy is the free atom's and the empty sheet's, less that of the deepest minimum that counts, which needn't lie on the path. A height is over the sheet's middle plane, as that lies about the atom. The solid metal is hcp Re. An atom is out of its place if it has lost over half of its bonds or, except at a landing, if the guest has taken its site. Such exchanges weren't searched for, and can lie much deeper.", "empty_sheet": {"cell": "In32Se31", "unstrained_lattice_constant_A": 4.007, "faces_are_alike": false, "widest_straight_channel_radius_to_the_nuclei_A": 2.16, "cell_moment_muB": {"r²SCAN+rVV10": 0.0, "HSE06+rVV10": 0.0, "rev-vdW-DF2": 0.0, "RPBE": 0.0}, "highest_filled_and_lowest_empty_level_from_the_upper_vacuum_eV": {"r²SCAN+rVV10": [-5.92, -4.2], "HSE06+rVV10": [-6.11, -4.07]}, "about": "This is the lowest form that was found from starts near the plain cut. One whose atoms have hopped to other sites could be lower.", "largest_move_as_the_opening_relaxed_A": 0.35}, "free_atom_moment_muB": {"r²SCAN+rVV10": 5.0, "HSE06+rVV10": 5.0, "rev-vdW-DF2": 5.0, "RPBE": 5.0}, "outcome": "A trap lies on the path, out of which the atom has to climb about 1.5 eV in r²SCAN+rVV10, more than the barrier from above. On the way from below the atom meets a trap, out of which it has to climb about 1.1 eV in r²SCAN+rVV10, more than the barrier from that side. In r²SCAN+rVV10 the cell's moment is 3 μB at the upper landing and 1 at the top, so the barrier assumes that the spin changes freely on the way. In r²SCAN+rVV10 the opening holds the atom 5.0 eV more tightly than the perfect sheet does, so getting away costs more than passing.", "energies": {"barrier_from_above_eV": {"r²SCAN+rVV10": 1.2, "HSE06+rVV10": 1.31, "rev-vdW-DF2": 0.6, "RPBE": 0.72}, "barrier_from_below_eV": {"r²SCAN+rVV10": 0.8, "HSE06+rVV10": 0.77, "rev-vdW-DF2": 0.84, "RPBE": 0.94}, "binding_energy_eV": {"r²SCAN+rVV10": 5.7, "HSE06+rVV10": 5.58, "rev-vdW-DF2": 5.57, "RPBE": 4.65}, "top_over_the_free_atom_eV": {"r²SCAN+rVV10": -2.2, "HSE06+rVV10": -1.74, "rev-vdW-DF2": -2.92, "RPBE": -2.02}, "top_over_the_deepest_minimum_eV": {"r²SCAN+rVV10": 3.49, "HSE06+rVV10": 3.84, "rev-vdW-DF2": 2.65, "RPBE": 2.64}, "deepest_minimum_over_the_solid_metal_eV": {"r²SCAN+rVV10": 2.26}, "top_over_the_solid_metal_eV": {"r²SCAN+rVV10": 5.76}, "deepest_minimum_over_an_adatom_on_the_perfect_sheet_eV": {"r²SCAN+rVV10": -5.05, "HSE06+rVV10": -5.08, "rev-vdW-DF2": -4.89, "RPBE": -4.53}, "top_over_an_adatom_on_the_perfect_sheet_eV": {"r²SCAN+rVV10": -1.55, "HSE06+rVV10": -1.24, "rev-vdW-DF2": -2.24, "RPBE": -1.89}}, "landing_from_above": {"height_A": 2.7, "nearest_neighbours_A": {"Se": [2.37, 2.37], "In": [2.63, 2.8, 2.8]}, "guest_hirshfeld_moment_muB": 1.95, "guest_bader_charge_e": 0.19, "sheet_bonds_opened": ["In–Se from 2.64 to 3.38 Å", "In–Se from 2.64 to 3.39 Å"], "largest_move_of_a_sheet_atom_A": 0.65, "cell_moment_muB": {"r²SCAN+rVV10": 3.0, "HSE06+rVV10": 3.0, "rev-vdW-DF2": 3.0, "RPBE": 3.0}, "highest_filled_and_lowest_empty_level_from_the_upper_vacuum_eV": {"r²SCAN+rVV10": [-5.67, -4.93], "HSE06+rVV10": [-5.93, -4.77]}}, "landing_from_below": {"height_A": -2.89, "nearest_neighbours_A": {"Se": [2.37, 2.37, 2.46], "In": [2.69, 2.78, 2.78]}, "guest_hirshfeld_moment_muB": 0.54, "guest_bader_charge_e": 0.33, "sheet_bonds_opened": ["In–Se from 2.65 to 3.20 Å", "In–Se from 2.65 to 3.20 Å", "In–Se from 2.64 to 3.19 Å", "In–Se from 2.64 to 3.20 Å"], "largest_move_of_a_sheet_atom_A": 0.77, "cell_moment_muB": {"r²SCAN+rVV10": 1.0, "HSE06+rVV10": 1.0, "rev-vdW-DF2": 1.0, "RPBE": 1.0}, "highest_filled_and_lowest_empty_level_from_the_upper_vacuum_eV": {"r²SCAN+rVV10": [-5.12, -4.67], "HSE06+rVV10": [-5.26, -4.56]}}, "deepest_minimum": {"height_A": 0.01, "nearest_neighbours_A": {"In": [2.63, 2.63, 2.64, 2.72, 2.72, 2.73], "Se": [2.8]}, "guest_hirshfeld_moment_muB": 0.74, "guest_bader_charge_e": -0.48, "largest_move_of_a_sheet_atom_A": 0.23, "cell_moment_muB": {"r²SCAN+rVV10": 1.0, "HSE06+rVV10": 1.0, "rev-vdW-DF2": 1.0, "RPBE": 1.0}, "highest_filled_and_lowest_empty_level_from_the_upper_vacuum_eV": {"r²SCAN+rVV10": [-5.38, -4.49], "HSE06+rVV10": [-5.69, -4.24]}}, "top_of_the_path": {"height_A": -2.67, "nearest_neighbours_A": {"Se": [2.21, 2.63, 2.74], "In": [2.67, 2.7, 2.9]}, "guest_hirshfeld_moment_muB": 0.42, "guest_bader_charge_e": 0.25, "sheet_bonds_opened": ["In–Se from 2.65 to 4.17 Å", "In–Se from 2.64 to 3.23 Å", "In–Se from 2.64 to 4.06 Å"], "largest_move_of_a_sheet_atom_A": 1.67, "cell_moment_muB": {"r²SCAN+rVV10": 1.0, "HSE06+rVV10": 1.0, "rev-vdW-DF2": 1.0, "RPBE": 1.0}, "highest_filled_and_lowest_empty_level_from_the_upper_vacuum_eV": {"r²SCAN+rVV10": [-5.2, -4.74], "HSE06+rVV10": [-5.36, -4.66]}, "energy_of_bending_the_sheet_alone_eV": 5.78}, "path": {"about": "From above to below, in r²SCAN+rVV10, without the finer mesh. Energies count from the landing from above, and the images' include the smearing's entropy.", "steps": [{"minimum_eV": 0.0, "height_A": 2.7, "nearest_neighbours_A": {"Se": [2.37, 2.37], "In": [2.63, 2.8, 2.8]}}, {"hop": "climbed", "top_eV": 0.45, "images_height_A": [2.7, 2.73, 2.89, 2.9, 2.74], "images_eV": [0.0, 0.08, 0.32, 0.45, 0.04], "images_cell_moment_muB": [3.0, 3.0, 3.0, 3.0, 3.0]}, {"minimum_eV": 0.04, "height_A": 2.74, "nearest_neighbours_A": {"In": [2.67, 2.67, 2.85], "Se": [2.77, 2.77]}}, {"hop": "climbed", "top_eV": 0.66, "images_height_A": [2.74, 2.72, 2.55, 2.02, 1.59], "images_eV": [0.04, 0.06, 0.28, 0.66, -0.14], "images_cell_moment_muB": [3.0, 3.0, 3.0, 3.0, 1.0]}, {"minimum_eV": -0.14, "height_A": 1.59, "nearest_neighbours_A": {"In": [2.5, 2.7, 2.72, 2.94], "Se": [2.57, 2.71]}}, {"hop": "climbed", "top_eV": 0.01, "images_height_A": [1.59, 1.47, 1.31, 1.06, 1.02], "images_eV": [-0.14, -0.08, 0.01, -0.39, -0.45], "images_cell_moment_muB": [1.0, 1.0, 1.0, 1.0, 1.0]}, {"minimum_eV": -0.45, "height_A": 1.02, "nearest_neighbours_A": {"In": [2.54, 2.55, 2.77, 2.77, 3.03], "Se": [2.68, 2.69]}}, {"hop": "climbed", "top_eV": -0.4, "images_height_A": [1.02, 1.02, 0.95, 0.85, 0.74], "images_eV": [-0.45, -0.45, -0.43, -0.4, -0.44], "images_cell_moment_muB": [1.0, 1.0, 1.0, 1.0, 1.0]}, {"minimum_eV": -0.44, "height_A": 0.74, "nearest_neighbours_A": {"In": [2.57, 2.62, 2.7, 2.79, 2.81, 2.94], "Se": [2.78]}}, {"hop": "climbed", "images_height_A": [0.74, 0.08, -0.39, -0.27, -0.54, -1.46, -1.54, -2.67, -2.84], "images_eV": [-0.44, -0.54, 0.03, -0.03, 0.1, 0.66, 0.42, 1.03, 0.38], "images_cell_moment_muB": [1.0, 1.0, 1.0, 1.0, 1.0, 1.0, 1.0, 1.0, 1.0], "its_dips_relaxed": [{"minimum_eV": -0.54, "height_A": 0.08, "nearest_neighbours_A": {"In": [2.71, 2.72, 2.73, 2.74, 2.78, 2.83], "Se": [2.72, 2.75]}}, {"minimum_eV": -0.31, "height_A": 0.12, "nearest_neighbours_A": {"In": [2.65, 2.66, 2.71, 2.74, 2.77, 2.79], "Se": [2.85, 2.87]}}]}, {"minimum_eV": 0.38, "height_A": -2.84, "nearest_neighbours_A": {"Se": [2.22, 2.66, 2.71], "In": [2.68, 2.68, 2.9]}}, {"hop": "climbed", "top_eV": 0.63, "images_height_A": [-2.84, -2.69, -2.87, -2.82, -2.89], "images_eV": [0.38, 0.63, 0.5, 0.35, 0.33], "images_cell_moment_muB": [1.0, 1.0, 1.0, 1.0, 1.0]}, {"minimum_eV": 0.33, "height_A": -2.89, "nearest_neighbours_A": {"Se": [2.37, 2.37, 2.46], "In": [2.69, 2.78, 2.78]}}], "crosses_this_far_from_the_axis_A": 2.6}, "structures": {"about": "Cartesian positions in Å, from r²SCAN+rVV10, of the guest and of 24 of the sheet's atoms about its way.", "cell": [[16.03, 0.0, 0.0], [-8.015, 13.882, 0.0], [0.0, 0.0, 19.0]], "empty": ["In -1.70 0.98 1.35", "In -1.94 1.12 -1.46", "Se 0.00 0.00 -2.88", "Se -1.94 3.34 2.62", "Se -2.00 3.47 -2.66", "In 0.00 -1.97 1.35", "In 0.00 -2.24 -1.46", "Se 1.92 -3.35 2.62", "Se 2.01 -3.47 -2.66", "In 1.70 0.98 1.35", "In 1.94 1.12 -1.46", "Se 3.86 0.01 2.62", "Se 4.01 0.00 -2.66", "Se 1.94 3.34 2.62", "In 4.00 -2.31 1.38", "In 4.02 -2.32 -1.40", "Se -3.86 0.01 2.62", "Se -4.01 0.00 -2.66", "In -1.97 -5.74 1.42", "In -2.00 -5.77 -1.37", "In -4.00 -2.31 1.38", "In -4.02 -2.32 -1.40", "Se -1.92 -3.35 2.62", "Se -2.01 -3.47 -2.66"], "landing_from_above": ["Re -2.39 -1.38 2.74", "In -1.51 0.94 1.43", "In -1.86 1.11 -1.38", "Se 0.07 0.04 -2.83", "Se -1.92 3.33 2.61", "Se -2.01 3.45 -2.63", "In 0.05 -1.78 1.43", "In 0.04 -2.17 -1.38", "Se 1.92 -3.33 2.61", "Se 1.98 -3.46 -2.63", "In 1.73 1.00 1.28", "In 2.08 1.20 -1.51", "Se 3.87 0.02 2.58", "Se 4.08 -0.01 -2.78", "Se 1.96 3.34 2.58", "In 3.99 -2.30 1.35", "In 4.02 -2.28 -1.43", "Se -4.04 0.26 3.19", "Se -3.95 0.04 -2.67", "In -2.03 -5.73 1.50", "In -1.99 -5.69 -1.31", "In -4.19 -2.42 1.13", "In -4.09 -2.36 -1.64", "Se -1.79 -3.63 3.19", "Se -1.94 -3.44 -2.67"], "landing_from_below": ["Re -2.14 -1.24 -2.94", "In -1.64 1.14 1.58", "In -1.98 0.96 -1.24", "Se -0.02 -0.01 -3.19", "Se -1.99 3.50 2.76", "Se -2.01 3.33 -2.55", "In 0.17 -2.00 1.57", "In -0.16 -2.20 -1.24", "Se 2.04 -3.47 2.76", "Se 1.88 -3.41 -2.55", "In 1.54 0.89 1.49", "In 1.81 1.04 -1.36", "Se 3.87 0.02 2.61", "Se 3.93 -0.02 -2.61", "Se 1.96 3.34 2.61", "In 4.03 -2.33 1.44", "In 3.97 -2.33 -1.34", "Se -3.84 0.10 2.76", "Se -4.11 -0.01 -3.42", "In -1.95 -5.62 1.31", "In -2.03 -5.58 -1.55", "In -3.95 -2.28 1.64", "In -3.87 -2.23 -1.14", "Se -1.84 -3.38 2.76", "Se -2.07 -3.55 -3.43"], "deepest_minimum": ["Re 0.10 -0.06 -0.12", "In -1.73 1.00 1.45", "In -1.92 1.10 -1.54", "Se 0.08 -0.04 -2.93", "Se -1.97 3.38 2.64", "Se -2.01 3.48 -2.69", "In -0.02 -2.10 1.52", "In -0.11 -2.36 -1.56", "Se 1.96 -3.45 2.68", "Se 1.99 -3.52 -2.66", "In 1.82 1.07 1.53", "In 2.00 1.27 -1.56", "Se 3.97 0.03 2.68", "Se 4.04 0.04 -2.67", "Se 2.00 3.44 2.71", "In 3.96 -2.29 1.41", "In 3.93 -2.27 -1.37", "Se -3.92 0.01 2.64", "Se -4.03 0.00 -2.69", "In -1.97 -5.76 1.41", "In -2.01 -5.78 -1.38", "In -3.97 -2.31 1.38", "In -4.00 -2.31 -1.40", "Se -1.98 -3.45 2.70", "Se -2.09 -3.54 -2.78"], "top_of_the_path": ["Re -1.89 -2.38 -2.48", "In -1.59 1.07 1.52", "In -1.86 1.15 -1.27", "Se -0.22 -0.36 -2.73", "Se -1.96 3.43 2.73", "Se -1.92 3.40 -2.66", "In -0.72 -1.81 1.48", "In 0.37 -2.68 -1.09", "Se 1.67 -3.29 1.64", "Se 2.25 -3.54 -2.64", "In 1.53 1.11 1.55", "In 1.95 0.93 -1.33", "Se 3.81 0.05 2.59", "Se 4.05 0.05 -2.76", "Se 2.01 3.52 2.66", "In 4.04 -2.17 1.22", "In 4.27 -2.27 -1.53", "Se -3.85 0.08 2.79", "Se -3.69 -0.32 -2.50", "In -1.99 -5.60 1.34", "In -1.94 -5.10 -1.47", "In -4.21 -2.35 1.82", "In -4.10 -2.58 -0.94", "Se -2.13 -3.47 3.00", "Se -2.09 -3.58 -4.33"]}, "run_times": ["relaxation with r²SCAN+rVV10 in our DFT code (4 atoms): 9 s on 8 vCPUs (AMD EPYC).", "starting structures, relaxed by the learned potential PET-MAD-S 1.6 (63 atoms): 28 s on 4 vCPUs (AMD EPYC).", "r²SCAN+rVV10 relaxations in our DFT code, with searches for lower electronic states, 30 runs (63 to 64 atoms): 47 to 1,822 s each on 16 vCPUs (AMD EPYC, AMD EPYC 9755, Intel Xeon).", "a search for resting places and paths, by the learned potential PET-MAD-S 1.6 (64 atoms): 1,001 s on 8 vCPUs (AMD EPYC).", "r²SCAN+rVV10 climbing elastic band in our DFT code, with a search for lower electronic states at its top, 6 runs (64 atoms): 941 to 2,278 s each on 16 vCPUs (AMD EPYC, AMD EPYC 9755, Intel Xeon).", "single points in our DFT code, with searches for lower electronic states, by r²SCAN+rVV10, rev-vdW-DF2, RPBE, 6 runs (1 to 64 atoms): 41 to 714 s each on 16 vCPUs (AMD EPYC, AMD EPYC 9755, Intel Xeon).", "HSE06+rVV10 single point in our DFT code, started from r²SCAN+rVV10's, with searches for lower electronic states, 4 runs (64 atoms): 26 to 35 s each on one H100.", "single points in our DFT code, with searches for lower electronic states, by r²SCAN+rVV10 (63 atoms): 343 s on 16 vCPUs (AMD EPYC 9755).", "HSE06+rVV10 single point in our DFT code, started from r²SCAN+rVV10's, with searches for lower electronic states, 2 runs (1 to 63 atoms): 19 to 25 s each on one H200.", "r²SCAN+rVV10 relaxation of the solid metal in our DFT code (2 atoms): 11 s on 8 vCPUs (AMD EPYC)."]}